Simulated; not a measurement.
{"formula": "BaPdS2", "space_group": "Cmcm", "property": "point defect", "of": {"defect": "Pd vacancy"}, "method": {"name": "r²SCAN+rVV10 supercell at one k-point, searched from several starting structures in PBEsol, corrected for its size, and set against HSE06's band edges", "program": "VASP 6.6.1, with our DFT code for the band edges and the permittivity, and pydefect 0.10.1 for the correction", "known_error": "This sort of defect wasn't checked systematically, but donors' levels deeper than 0.1 eV were 0.4 eV from measured ones on average, and anion vacancies' 0.6 eV; formation energies were 0.5 eV off for Schottky and Frenkel pairs, nearly all in halides, and a like calculation of neutral oxygen vacancies was 0.8 eV off."}, "notes": ["At a charge of 0 or above, the vacancy's holes can bond the anions around it in many ways. So further starting structures brought those anions together, or moved one towards the empty site. The most promising new structures, if any, were also relaxed in r²SCAN+rVV10, and count where it finds them clearly lower. A still lower one isn't ruled out."], "caution": "Some of these results are doubtful; see the notes after them.", "structure": {"cell": {"a": 6.782, "b": 10.663, "c": 5.6}, "sites": [["Ba", "4c", 0, 0.3496, 0.25], ["Pd", "4a", 0, 0, 0], ["S", "8g", 0.2374, 0.0965, 0.25]], "relaxed_in": "r²SCAN+rVV10", "starting_structure": "a calculated one from the Materials Project"}, "values": {"host_band_gap_eV": 1.19, "stable_charges": [2, 0, -2], "further_charges_may_be_stable": true, "transition_levels": [{"charges": "+2/0", "above_valence_band_eV": 0.38, "below_conduction_band_eV": 0.81}, {"charges": "0/-2", "above_valence_band_eV": 0.84, "below_conduction_band_eV": 0.35}], "formation_energy_with_fermi_level_at_valence_band_top_eV": {"+2": 0.31, "0": 1.07, "-2": 2.75}, "formation_energy_with_fermi_level_in_mid_gap_eV": 1.07, "growth_for_these_energies": {"favours_the_defect": "most", "chemical_potentials_from_elements_at_0_K_eV": {"Pd": -0.61}, "in_equilibrium_with": ["the phases into which the crystal would decompose, in its place", "solid BaS from the Materials Project", "solid PdS from the Materials Project", "solid BaPd₂S₄ from the Materials Project"]}, "opposite_growth": {"chemical_potentials_from_elements_at_0_K_eV": {"Pd": -0.09}, "in_equilibrium_with": ["the phases into which the crystal would decompose, in its place", "solid PdS from the Materials Project", "solid Pd₁₆S₇ from the Materials Project"], "adds_to_formation_energy_eV": 0.52}}, "ground_state": {"method": "r²SCAN+rVV10", "program": "our DFT code", "energy_above_hull_meV_per_atom": 15, "magnetic_order": "none"}, "notes_on_the_results": {"notes": ["Charges from +2 to −2 were calculated, in a supercell of 48 atoms whose images lie 10.7 Å apart. There, at one mean-value k-point, away from Γ, VASP relaxed 19 defect structures with PBEsol, and then, with r²SCAN+rVV10, the best at each charge that the defect held. A relaxation stops, often at its first step in the second functional, once it is predicted to gain under 4 meV more in the first or 8 meV in the second, and that gain is counted. One that runs out of steps may have up to 50 meV left. The size correction (after Kumagai and Oba) uses a static permittivity of 10 to 27 by axis, from our DFT code's perturbation theory with r²SCAN. That functional gives this crystal a direct gap of only 0.32 eV, so the permittivity is a rough one, from a coarse k-mesh that avoids the points of high symmetry.", "Aligned by the mean electrostatic potential, HSE06's valence-band top lies 0.67 eV below r²SCAN+rVV10's, and its conduction-band bottom 0.24 eV above r²SCAN+rVV10's, whose gap is 0.28 eV with the supercell's settings. Unless it is said below, a deep level stays put while those edges move, so its depth changes by that edge's shift.", "The level (+2/0) is where those two charges cross, but the charge +1 may be stable between them, since its electron might trap itself in so polar a crystal, and no distortion that would trap it was calculated. The charge of 0 may not be stable at all, since the state at a charge of +1 may lie lower. The level (0/−2) takes more than one electron at once, and there the charge −1 lies at most 0.35 eV higher (which is what a free electron adds to the charge of 0), so the size of any negative U isn't known.", "At a charge of −2, its 4 nearest S (at first 2.37 Å away) move about 0.25 Å outwards, and its 2 nearest Pd (at first 2.80 Å away) move about 0.15 Å inwards. At a charge of 0, its 4 nearest S (at first 2.37 Å away) move by up to 0.3 Å outwards and 0.7 Å inwards, and its 2 nearest Pd (at first 2.80 Å away) move about 0.3 Å inwards, and two S have formed a bond of 2.10 Å. At a charge of +2, its 4 nearest S (at first 2.37 Å away) move about 0.5 Å inwards, and its 2 nearest Pd (at first 2.80 Å away) move about 0.4 Å inwards, and 4 atoms have between them formed 2 S–S bonds of 2.08 Å.", "These energies put the crystal 15 meV per atom above its competing phases of other formulas, which is within the functional's error, so it is taken as level with them, which narrows the chemical potentials' range or fixes them.", "These further numbers aren't settled. With a calculated band mass of 0.53 free-electron masses, a hydrogen-like model would bind the electron at a charge of +1 by roughly 0.083 eV.", "The level (+2/0) lies inside r²SCAN's own valence band, and would leave the gap if it moved with that edge to HSE06's.", "The remaining notes are on the crystal's structure and ground state.", "In r²SCAN+rVV10, a gap as narrow as this crystal's is often half the real one, or less."]}, "run_times": {"this_property": ["Our DFT code, r²SCAN single point, 2 runs (8 atoms): 9 s (48 k-points) and 11 s (192 k-points) on 4 vCPUs (AMD EPYC).", "Our DFT code, r²SCAN single point with band energies, 3 runs (8 atoms): from 6 s (105 k-points, bands at 4 k-points) to 20 s (120 k-points, bands at 108 k-points) on 4 vCPUs (AMD EPYC), summing to 37 s.", "Our DFT code, HSE06 single point with band energies (8 atoms, 105 k-points, bands at 1 k-point): 78 s on 16 vCPUs (AMD EPYC).", "Our DFT code, r²SCAN DFPT permittivity and Born charges with their ground state (8 atoms, 48 k-points): 3.3 min on 4 vCPUs (AMD EPYC).", "Our DFT code, r²SCAN DFPT Γ-point phonons with their ground state (8 atoms, 48 k-points): 5.0 min on 16 vCPUs (AMD EPYC).", "pydefect, finite-size charge corrections, 19 runs: 2 to 5 s each on 4 vCPUs, summing to 47 s.", "Its runs, timed or not, include those on the perfect crystal, and any on an element, but not those behind its hull of competing phases."]}}